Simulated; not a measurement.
{"formula": "CrOCl", "space_group": "Pmmn", "property": "the elastic constants, and the bulk, shear and Young's moduli, in a hybrid", "method": {"name": "small strains in a hybrid, starting from the crystal as relaxed in HSEsol", "program": "dft", "run_in": "HSEsol", "as_run": ["The DFT code strained the relaxed crystal in HSEsol. Its stresses aren't corrected for its coarse k-mesh, since we make no such correction for a magnetic insulator."], "by_quantity": ["bulk modulus: HSEsol, Hill's mean"], "in_general": "The crystal is strained slightly along each independent direction, in the hybrid that relaxed it and its own magnetic order. Each cell's atoms are relaxed on a coarse k-mesh, and r²SCAN's change of stress on a fine one corrects for that, except in a magnetic or correlated insulator, or where a strain nearly closes r²SCAN's gap. The moduli are Hill's means at 0 K. The DFT code relaxes the crystal and each strained cell's atoms, and gives the stresses. Our own scripts combine them and fit the constants."}, "notes": ["The DFT code strained the relaxed crystal in HSEsol. Its stresses aren't corrected for its coarse k-mesh, since we make no such correction for a magnetic insulator."], "caution": "Some of these results are doubtful; see the notes after them.", "values": {"bulk_modulus_in_GPa": 31, "shear_modulus_in_GPa": 22, "Young's_modulus_in_GPa": 54}, "structure": {"origin_choice": 2, "cell": {"a": 3.157, "b": 3.828, "c": 8.21}, "sites": [["Cr", "2a", 0.25, 0.25, 0.1007], ["O", "2b", 0.25, 0.75, 0.0498], ["Cl", "2b", 0.25, 0.75, 0.6949]], "relaxed_in": "HSEsol", "starting_structure": "a calculated one from the Materials Project"}, "notes_on_the_results": {"notes": ["Elastic constants in GPa (atoms relaxed under strains of about 1%, x along a and y in the plane of a and b): C₁₁ = 185, C₁₂ = 28.9, C₁₃ = 1.9, C₂₂ = 256, C₂₃ = 1.4, C₃₃ = 4.8, C₄₄ = 2.1, C₅₅ = 2.2, C₆₆ = 61.0.", "A polycrystal, by Hill's mean: bulk modulus 30.7 GPa, shear modulus 22.3 GPa, Young's modulus 53.9 GPa, Poisson's ratio 0.21. The crystal is so anisotropic that the mean is only a rough guide, since Reuss's and Voigt's bounds put the bulk modulus between 4.7 and 56.7 GPa and the shear modulus between 4.0 and 40.6 GPa."]}, "run_times": {"this_calculation": ["HSEsol relaxation in a fixed cell for the elastic constants, 7 runs (6 atoms, 64 k-points, spin-polarised): from 37 s (1 step) to 1.9 min (6 steps) on 16 vCPUs, summing to 11 min."]}}